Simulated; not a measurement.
{"conductor": "Ti (hcp)", "boundary": "(21-33) twin boundary", "disorientation_deg": 67, "series": ["The resistance of grain boundaries in Ti (hcp): twins by 180° about the boundary's normal", "The resistance of the (21-33) twin boundary in hcp conductors"], "method": "Landauer transmission at zero bias between two semi-infinite perfect crystals, from plane-wave PAW DFT in our DFT code, in r²SCAN, PBEsol and LDA, all on one structure. The junction's potential comes from a slab of 130 atoms, with about 15 Å or more of each crystal, k-points that span 38 Å or more, a Gaussian smearing of 0.1 eV and no search for lower electronic states. Each crystal's potential comes from a bulk run of its own. The plane waves fade out smoothly around 360 eV in r²SCAN, 330 eV in PBEsol and 360 eV in LDA. The conductance per area, G, is averaged over the electrons' energies at 300 K, with the atoms at rest, and is summed over 494 inequivalent k-points in r²SCAN, which the program refined. With G₁ and G₂ the perfect crystals' ballistic conductances, the specific resistance is 1/G − (1/G₁ + 1/G₂)/2, a formula that takes the arriving electrons' directions to be randomised. G is both spins' sum, as if they mixed freely in the crystals. 1 fΩ m² is 10⁻¹⁵ Ω m². In r²SCAN, PBEsol and LDA we left out the program's second self-consistent run, at 300 K and on refined k-points.", "structure_found_by": "The clean boundary is flat, ordered and at 0 K. 8,587 trials on interatomic potentials, ranked by the learned potential PET-MAD, proposed its forms. r²SCAN relaxed the best in a periodic bicrystal, whose boundaries are about 12 Å apart, and this is the lowest that ended soundly, or the simplest that ties with it. It was then set between two perfect crystals at r²SCAN's lattice, which were held at the offset of that bicrystal's grains, and r²SCAN relaxed the 24 Å between them again, in a slab with about 7 Å or more of each.", "tests": "On 15 ordered grain boundaries in 11 conductors, 25 Å of each crystal in the slab changed the resistance by at most 0.5%. Relaxing a region about 10 Å thicker around each of those boundaries changed its resistance by at most 2%. As a second code, SIESTA with TBtrans repeated 200 of our smaller ordered boundaries in PBEsol, on the same structures and by the same formula. Of those, 95 had a guest, and 183 were drawn at random. It gave no result on 2 more. Our DFT code's whole resistance differed from SIESTA's by a median 1.3%, and by at most 20%.", "lab_check": "This method missed its lab check. As a share of what measured polycrystals show for each boundary crossed, which is itself uncertain by up to twofold, the median resistance of clean coincidence boundaries was about 90% in Al, 20% in Cu and 20% in Ni. Against less certain measurements it was about 50% in Au and 80% in Mo. Aluminium's coherent twin resisted 9 times as much as in its one measurement, in each of two programs. Earlier studies by this method missed too, as real boundaries in bulk metals resisted more than the calculated ones.", "doubts": ["Some of these results are doubtful; see the notes after them."], "results": {"r²SCAN": {"specific_resistance_fOhm_m2": 2.59, "conductance_per_fOhm_m2": 0.2384, "perfect_crystal's_ballistic_conductance_per_fOhm_m2": 0.622, "percent_of_channels_reflected": 61.7, "specific_resistance_by_spin_fOhm_m2": {"up": 5.32, "down": 5.03}, "program's_estimate_of_the_k_sum's_error_in_the_conductance_percent": 0.7}, "PBEsol": {"specific_resistance_fOhm_m2": 2.24, "conductance_per_fOhm_m2": 0.264, "perfect_crystal's_ballistic_conductance_per_fOhm_m2": 0.646, "percent_of_channels_reflected": 59.1, "specific_resistance_by_spin_fOhm_m2": {"up": 4.49, "down": 4.48}, "program's_estimate_of_the_k_sum's_error_in_the_conductance_percent": 0.8}, "LDA": {"specific_resistance_fOhm_m2": 2.21, "conductance_per_fOhm_m2": 0.2669, "perfect_crystal's_ballistic_conductance_per_fOhm_m2": 0.652, "percent_of_channels_reflected": 59.0, "specific_resistance_by_spin_fOhm_m2": {"up": 4.41, "down": 4.41}, "program's_estimate_of_the_k_sum's_error_in_the_conductance_percent": 0.7}}, "range_across_methods_as_percent_of_their_mean": 16.0, "resistivity_that_one_such_boundary_across_a_line_every_10_nm_would_add_uOhm_cm": {"r²SCAN": 25.9, "PBEsol": 22.4, "LDA": 22.1}, "copper_calculated_likewise": {"boundary": "Σ5 (210)[001] symmetric tilt boundary", "specific_resistance_fOhm_m2": {"r²SCAN": 0.142, "PBEsol": 0.14, "LAK": 0.146}, "this_boundary's_over_that": {"r²SCAN": 18, "PBEsol": 16}}, "the_boundary": {"about": "In r²SCAN, for the clean boundary in the periodic bicrystal. A bond joins atoms within 3.52 Å. An atom is disturbed if its neighbours lie, as a root mean square, over a tenth of the shortest bond from their places in either grain. The grains are distorted even in their middles, so the bicrystal's two boundaries interact. ", "lattice_constants_A": [2.936, 2.936, 4.638], "energy_J_m2": 0.747, "excess_volume_A3_per_A2": 0.04, "repeat's_area_A2": 42.4, "the_boundary's_plane_is": "no mirror or glide plane", "disturbed_atoms_per_nm2": 42.4, "net_bonds_missing_per_nm2": -4.7, "shortest_distances_A": {"bicrystal": {"Ti–Ti": 2.55}, "bulk": {"Ti–Ti": 2.87}}}, "its_electrons": {"method": "r²SCAN", "percent_reflected_at_0.15_eV_below_the_Fermi_level_at_it_and_0.15_eV_above": [60, 62, 64], "least_and_most_moment_muB": {"Ti": [-0.21, 0.8]}}, "structure": {"repeat_in_the_plane_A": [[5.4893, 0.0, 0.0], [0.785, 7.7274, 0.0]], "lower_crystal": {"fills_the_heights_below_A": 0.383, "vectors_A": [[-5.4893, 0.0, 0.0], [-0.785, -7.7274, 0.0], [0.785, 2.7085, 0.8161]], "atoms_A": [["Ti", 6.216, 1.708, 4.94], ["Ti", 4.257, 0.234, 6.437]]}, "atoms_between_A": [["Ti", 1.11, 4.455, 0.715], ["Ti", 3.854, 3.619, 0.845], ["Ti", 1.9, 7.168, 1.534], ["Ti", 4.645, 6.334, 1.674], ["Ti", 1.903, 2.147, 2.369], ["Ti", 4.644, 1.314, 2.503], ["Ti", 2.687, 4.848, 3.146], ["Ti", 5.422, 4.01, 3.294], ["Ti", 3.468, 7.557, 3.992], ["Ti", 0.726, 6.729, 4.113], ["Ti", 3.476, 2.546, 4.847], ["Ti", 0.731, 1.7, 4.949], ["Ti", 4.253, 5.253, 5.59], ["Ti", 1.507, 4.442, 5.7], ["Ti", 4.257, 0.219, 6.44], ["Ti", 2.291, 7.143, 6.598], ["Ti", 5.118, 2.964, 7.269], ["Ti", 2.345, 2.086, 7.479], ["Ti", 5.796, 5.596, 8.029], ["Ti", 3.034, 4.746, 8.084], ["Ti", 0.261, 0.642, 8.887], ["Ti", 3.829, 7.483, 9.001], ["Ti", 3.954, 2.717, 9.785], ["Ti", 1.219, 3.229, 10.007], ["Ti", 1.959, 5.853, 10.368], ["Ti", 4.664, 5.264, 10.575], ["Ti", 2.618, 1.169, 11.351], ["Ti", 5.383, 0.135, 11.544], ["Ti", 5.19, 2.75, 12.422], ["Ti", 2.796, 3.817, 12.609], ["Ti", 3.157, 6.691, 12.591], ["Ti", 0.635, 5.286, 12.809], ["Ti", 1.587, 1.413, 13.894], ["Ti", 4.3, 0.51, 13.909], ["Ti", 4.181, 5.446, 14.738], ["Ti", 1.58, 6.426, 14.998], ["Ti", 3.632, 2.785, 15.376], ["Ti", 0.926, 3.737, 15.415], ["Ti", 2.839, 0.157, 16.244], ["Ti", 0.108, 1.037, 16.432], ["Ti", 2.747, 5.158, 17.171], ["Ti", 5.513, 5.973, 17.265], ["Ti", 2.04, 2.475, 17.863], ["Ti", 4.803, 3.321, 17.974], ["Ti", 2.015, 7.475, 18.696], ["Ti", 3.979, 0.594, 18.854], ["Ti", 1.213, 4.779, 19.574], ["Ti", 3.969, 5.61, 19.696], ["Ti", 0.452, 2.07, 20.315], ["Ti", 3.206, 2.919, 20.458], ["Ti", 5.935, 7.093, 21.164], ["Ti", 2.405, 0.2, 21.292], ["Ti", 5.146, 4.384, 21.997], ["Ti", 2.406, 5.216, 22.129], ["Ti", 4.363, 1.674, 22.785], ["Ti", 1.62, 2.512, 22.919], ["Ti", 4.362, 6.698, 23.611], ["Ti", 1.617, 7.535, 23.752]], "upper_crystal": {"fills_the_heights_above_A": 24.087, "vectors_A": [[5.4893, 0.0, 0.0], [0.785, 7.7274, 0.0], [-0.785, -2.7085, 0.8161]], "atoms_A": [["Ti", 0.058, 6.019, 17.218], ["Ti", 2.018, 7.493, 18.714]]}}, "notes_on_the_results": {"doubts": ["Few or none of the search's random starts led straight to this form, so a lower one may well exist.", "The bicrystal in which it was searched was distorted even in its grains' middles, so thicker grains may have another form.", "In PBEsol and LDA: the program warned of lost moment."]}, "run_times": ["r²SCAN relaxation between two leads, in our DFT code (94 atoms): 60 s on one H100.", "r²SCAN transmission in our DFT code (130 atoms): 254 s on one H100.", "PBEsol transmission in our DFT code (130 atoms): 253 s on one H100.", "LDA transmission in our DFT code (130 atoms): 275 s on one H100."]}